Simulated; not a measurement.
{"formula": "C6H17Cl3GeO2P2", "space_group": "P-1", "property": "orbital make-up of the electronic states", "method": {"name": "r²SCAN+rVV10, with Löwdin's projections of the states", "program": "our DFT code", "known_error": "In our tests on 61 crystals, our DFT code and VASP agreed within 0.05 eV on a centre and 1 point on a share nine times in ten, but another choice of orbitals often changes a share by 10 to 60% of itself, and typically moves a centre by 0.1 eV, or by 0.3 for an early metal's d and 0.7 for a metal's p."}, "notes": ["Our DFT code projects the states on free atoms' orbitals, made orthogonal by Löwdin's method, and our own script averages over energy, so counts and shares are approximate.", "A shell's centre is the mean energy of the middle 80% of its filled states, over all its element's atoms, and its marks are the means around their 10% and 90% points. Its count includes its share of the bonds, so a formally empty shell has one too.", "What a shell has below the lowest energy that is counted, as in the 2s bands of N, O and F, is left out, so its count can be short.", "Energies are from the valence-band top, and states are counted down to −12 eV, or −17 for Ge 4s. A shell may have gaps between its marks, so its centre is a mean and needn't be a level. Weight in a distant band can pull a mark far out, and the centre too.", "The shares of the highest filled and the lowest empty state are means over any states that are degenerate with them. Those within 0.3 eV can differ, since a flatter band nearby can outweigh that state.", "The rest of the states lies in shells that aren't named, such as most elements' outer s, or in no orbital, as between the atoms.", "The remaining notes are on the crystal's structure and ground state.", "In a crystal of molecules, the gap in r²SCAN+rVV10 was typically 35 to 45% narrower than by G₀W₀ in our tests."], "values": {"filled_shells": {"Ge 4s": {"electrons_per_atom": 1.8, "centre_eV": -5.53, "lower_mark_eV": -11.8, "upper_mark_eV": 0.0}, "Ge 4p": {"electrons_per_atom": 1.4, "centre_eV": -2.76, "lower_mark_eV": -4.0, "upper_mark_eV": -0.3}, "H 1s": {"electrons_per_atom": 0.6, "centre_eV": -5.43, "lower_mark_eV": -9.1, "upper_mark_eV": -3.7}, "C 2p": {"electrons_per_atom": 3.5, "centre_eV": -5.09, "lower_mark_eV": -7.4, "upper_mark_eV": -2.8}, "P 3p": {"electrons_per_atom": 1.7, "centre_eV": -5.47, "lower_mark_eV": -9.1, "upper_mark_eV": -3.2}, "O 2p": {"electrons_per_atom": 5.0, "centre_eV": -3.92, "lower_mark_eV": -8.5, "upper_mark_eV": -1.7}, "Cl 3p": {"electrons_per_atom": 5.5, "centre_eV": -2.17, "lower_mark_eV": -4.2, "upper_mark_eV": -1.2}}, "shares_within_0.3_eV_of_the_valence_band_top_percent": {"Cl 3p": 47, "Ge 4s": 33, "Ge 4p": 17, "C 2p": 1, "the rest": 2}, "shares_within_0.3_eV_of_the_conduction_band_bottom_percent": {"Ge 4p": 52, "Cl 3p": 23, "Ge 4s": 8, "H 1s": 3, "C 2p": 1, "the rest": 13}, "shares_of_the_highest_filled_state_percent": {"Cl 3p": 47, "Ge 4s": 33, "Ge 4p": 17, "C 2p": 1, "the rest": 1}, "shares_of_the_lowest_empty_state_percent": {"Ge 4p": 51, "Cl 3p": 21, "Ge 4s": 7, "H 1s": 5, "C 2p": 1, "the rest": 15}}, "structure": {"cell": {"a": 8.88, "b": 9.217, "c": 11.095, "alpha": 66.74, "beta": 89.23, "gamma": 60.64}, "sites": [["Ge", "2i", 0.1757, 0.4198, 0.0901], ["H", "2i", -0.0242, 0.9535, 0.6633], ["H", "2i", 0.0167, 0.122, 0.5455], ["H", "2i", 0.065, 0.8346, 0.9483], ["H", "2i", 0.0768, 0.4198, 0.6204], ["H", "2i", 0.168, 0.6702, 0.3308], ["H", "2i", 0.1642, 0.2878, 0.5289], ["H", "2i", 0.1828, 0.9107, 1.0105], ["H", "2i", 0.1969, 0.8897, 0.6471], ["H", "2i", 0.2809, 0.1459, 0.8353], ["H", "2i", 0.2901, 0.7571, 0.9367], ["H", "2i", 0.3136, 0.4733, 0.7539], ["H", "2i", 0.3796, 0.006, 0.7516], ["H", "2i", 0.3613, 0.7661, 0.4655], ["H", "2i", 0.4, 0.9395, 0.3538], ["H", "2i", 0.4923, 0.2377, 0.8155], ["H", "2i", 0.4961, 0.1836, 0.4704], ["H", "2i", 0.4777, 0.5789, 0.2892], ["C", "2i", 0.068, 1.0019, 0.644], ["C", "2i", 0.164, 0.8739, 0.9323], ["C", "2i", 0.1956, 0.3028, 0.6168], ["C", "2i", 0.2574, 0.1266, 0.7477], ["C", "2i", 0.4281, 0.3757, 0.7303], ["C", "2i", 0.4593, 0.8063, 0.4436], ["P", "2i", 0.0928, 0.0653, 0.7715], ["P", "2i", 0.3558, 0.3721, 0.5825], ["O", "2i", 0.0866, 0.7689, 0.2341], ["O", "2i", 0.2734, 0.562, 0.4632], ["Cl", "2i", 0.0802, 0.3259, 0.2859], ["Cl", "2i", 0.2833, 0.1454, 0.0716], ["Cl", "2i", 0.4436, 0.3506, 0.1939]], "relaxed_in": "r²SCAN+rVV10", "starting_structure": "a measured one from the Crystallography Open Database"}, "ground_state": {"method": "r²SCAN+rVV10", "program": "our DFT code", "energy_above_hull_meV_per_atom": 10, "magnetic_order": "none"}, "run_times": {"this_property": ["Our DFT code, r²SCAN+rVV10 single point with density of states (62 atoms, 48 k-points, 384-point k-mesh for the density of states): 3.3 min on 16 vCPUs (AMD EPYC)."]}}